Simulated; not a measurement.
{"guest": "B", "face": "Ir(111)", "about": "B in place of Ir, from the face inwards. That bears on whether it gathers at the face of a growing film of Ir, or is buried in it. The face was cut from the crystal with a = 3.86 Å.", "method": "Plane-wave PAW DFT in VASP 6.6.1, with its usual datasets at 450 eV. rev-vdW-DF2 made the structures, from the proposals of the learned potential PET-MAD. RPBE, BEEF-vdW and r²SCAN+rVV10 are single points on those, with all lengths scaled to each one's own lattice. The face is an ideal one, in a small cell with no other defect, and energies are electronic unless they say otherwise. The slab is Ir54, 11.1 Å thick with its lowest 18 atoms held, in a cell of 0.58 nm² by 24.6 Å. Its k-mesh is 3×3 for structures and 4×4 shifted for energies, which are extrapolated from a Gaussian smearing of 0.2 eV, and have a dipole correction. The slab's runs have no spin, and each state was tested for a magnet from one start in rev-vdW-DF2. Against rev-vdW-DF2's, lengths are +0.7% in RPBE, +0.6% in BEEF-vdW, -0.4% in r²SCAN+rVV10. The guest is counted from BH3 less 3/2 H2, in the gas, and the atom that it replaces from solid Ir.", "search": "One Ir atom was replaced in each of 3 of its planes. At each site, PET-MAD relaxed 32 starts up to 1.5 Å off the site, and DFT the lowest one or two that stayed within 2.4 Å of it and left the other atoms on theirs. Any structure in which whole planes of the film had slid was set aside, even if lower, since these values are for the unfaulted film. The guest may be lower between the atoms, on top of the face, or where a neighbour has filled the site, none of which is sought here, and nor is any barrier.", "known_errors": ["Our check against measurements, mostly quoted ones, had only lone atoms in pure metals, with no halogen and only two on a lattice site. It added the interstitials' zero-point energies. For the deepest H's energy against the enthalpy of solution in the bulk, in 14 cases (H), rev-vdW-DF2 was off by a mean 0.11 eV (24% of their mean size), and by 21% in the changes between them, which met our mark. The first figure is 42% in RPBE, 52% in BEEF-vdW and 23% in r²SCAN+rVV10. For the face's state against the deepest, beside the enthalpy of segregation, in 15 cases (C, S, Si and H), rev-vdW-DF2 was off by a mean 0.29 eV (23% of their mean size), and by 56% in the changes between them, which missed our mark. The first figure is 25% in RPBE, 25% in BEEF-vdW and 30% in r²SCAN+rVV10. Those on a lattice site were off by 0.70 eV (50%) and 0.75 eV (79%), against measurements that we had marked beforehand as weak.", "In random samples, the differences between a case's states and tops moved by a mean 0.01 eV (1% of their mean size) and at most 0.10 eV, in 174 cases, with two more k-points each way in rev-vdW-DF2. Lone atoms' formation energies then moved by a mean 0.01 eV (1% of their mean size) and at most 0.14 eV, in 171 cases. The Bader charges' grid wasn't tested.", "Our DFT code, a second code with its own datasets, differed on the energies between states and tops by a mean 0.02 eV (1% of their mean size) and at most 0.14 eV, in 122 cases, and in r²SCAN+rVV10 by a mean 0.02 eV (1% of their mean size) and at most 0.15 eV, in 122 cases. It didn't repeat the formation energies.", "On lattice sites, a larger slab moved those differences in rev-vdW-DF2 by a mean 0.11 eV (13% of their mean size) and at most 0.53 eV, in 18 cases, and the formation energies by a mean 0.09 eV (5% of their mean size) and at most 0.59 eV, in 20 cases.", "Between the atoms, a larger slab moved those differences in rev-vdW-DF2 by a mean 0.08 eV (4% of their mean size) and at most 0.37 eV, in 9 cases, and the formation energies by a mean 0.05 eV (4% of their mean size) and at most 0.20 eV, in 9 cases.", "With three times the starts, on the same potential, 1 of 119 states and 1 of 15 tops were new or over 0.05 eV lower."], "sites": [{"site_under_the_outermost_atoms_Å": 0.0, "the_guest_lies": "beside or over the vacancy, rather than in it", "formation_energy_eV": {"rev-vdW-DF2": -0.02, "RPBE": 0.16, "BEEF-vdW": 0.09, "r²SCAN+rVV10": 0.03, "range": "0.18 eV, of values near zero", "signs": "too near zero to tell"}, "energy_over_that_at_4.4_Å_eV": {"rev-vdW-DF2": -0.73, "RPBE": -0.57, "BEEF-vdW": -0.69, "r²SCAN+rVV10": -0.68, "range": "0.16 eV, 24% of their mean size", "signs": "agree"}, "in_rev-vdW-DF2": {"move_off_the_site_Å": 1.1, "height_over_the_clean_face's_outermost_atoms_Å": -0.5, "nearest_neighbours_Å": {"Ir": [2.1, 2.1, 2.15, 2.15]}, "bader_charge_e": 0.29, "largest_move_of_a_film_atom_Å": 0.1, "it_and_its_neighbours_Å": "B 0.00 0.00 -0.50; Ir 0.52 -1.97 0.03; Ir 1.96 0.54 0.03; Ir 0.47 1.30 -2.15; Ir -0.89 -1.05 -2.15"}}, {"site_under_the_outermost_atoms_Å": 2.2, "the_guest_lies": "beside or over the vacancy, rather than in it", "formation_energy_eV": {"rev-vdW-DF2": -0.01, "RPBE": -0.05, "BEEF-vdW": 0.03, "r²SCAN+rVV10": -0.13, "range": "0.16 eV, of values near zero", "signs": "too near zero to tell"}, "energy_over_that_at_4.4_Å_eV": {"rev-vdW-DF2": -0.72, "RPBE": -0.77, "BEEF-vdW": -0.75, "r²SCAN+rVV10": -0.83, "range": "0.11 eV, 14% of their mean size", "signs": "agree"}, "in_rev-vdW-DF2": {"move_off_the_site_Å": 1.55, "height_over_the_clean_face's_outermost_atoms_Å": -1.22, "nearest_neighbours_Å": {"Ir": [2.04, 2.04, 2.09, 2.09, 2.34]}, "bader_charge_e": 0.5, "largest_move_of_a_film_atom_Å": 0.17, "it_and_its_neighbours_Å": "B 0.00 0.00 -1.22; Ir 1.46 0.53 0.10; Ir -1.46 0.53 0.10; Ir -1.41 -1.15 -2.24; Ir 1.41 -1.15 -2.24; Ir 0.00 -1.99 0.02"}}, {"site_under_the_outermost_atoms_Å": 4.4, "the_guest_lies": "beside or over the vacancy, rather than in it", "formation_energy_eV": {"rev-vdW-DF2": 0.7, "RPBE": 0.73, "BEEF-vdW": 0.78, "r²SCAN+rVV10": 0.71, "range": "0.08 eV, 11% of their mean size", "signs": "agree"}, "in_rev-vdW-DF2": {"move_off_the_site_Å": 1.25, "height_over_the_clean_face's_outermost_atoms_Å": -5.09, "nearest_neighbours_Å": {"Ir": [2.07, 2.07, 2.1, 2.1]}, "bader_charge_e": 0.42, "largest_move_of_a_film_atom_Å": 0.08, "it_and_its_neighbours_Å": "B 0.00 0.00 -5.09; Ir 1.86 0.55 -4.36; Ir 0.45 -1.89 -4.36; Ir -0.97 -1.05 -6.63; Ir 0.42 1.36 -6.63"}}], "run_times": ["rev-vdW-DF2 single points on a crystal at several volumes in VASP (1 atoms): 359 s on 16 vCPUs (AMD EPYC).", "RPBE single points on a crystal at several volumes in VASP (1 atoms): 35 s on 16 vCPUs (AMD EPYC).", "BEEF-vdW single points on a crystal at several volumes in VASP (1 atoms): 226 s on 16 vCPUs (Intel Xeon).", "r²SCAN+rVV10 single points on a crystal at several volumes in VASP (1 atoms): 80 s on 16 vCPUs (AMD EPYC).", "a search with the learned potential PET-MAD, 4 runs (54 atoms): 49 to 70 s each on 16 vCPUs (AMD EPYC).", "rev-vdW-DF2 relaxation of a slab in VASP, with the learned potential PET-MAD choosing the steps, 8 runs (54 atoms): 878 to 2,040 s each on 16 vCPUs (AMD EPYC, Intel Xeon).", "rev-vdW-DF2 single point on a slab in VASP, with Bader's charges by critic2, 5 runs (54 atoms): 383 to 565 s each on 16 vCPUs (AMD EPYC).", "RPBE, BEEF-vdW and r²SCAN+rVV10 single points on a slab in VASP, 4 runs (54 atoms): 1,601 to 2,675 s each on 16 vCPUs (AMD EPYC).", "rev-vdW-DF2 test for spin in VASP, 4 runs (54 atoms): 1,408 to 4,029 s each on 16 vCPUs (AMD EPYC).", "rev-vdW-DF2 relaxation of a molecule, and its single points in four functionals, in VASP, 2 runs (2 to 4 atoms): 132 to 462 s each on 16 vCPUs (AMD EPYC)."]}